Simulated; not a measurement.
{"formula": "CrAsS", "space_group": "P2_13", "property": "electronic permittivity and Born charges", "method": {"name": "HSE06 perturbation theory, with the ions held, on the structure from r²SCAN, in its magnetic order", "program": "dft", "known_error": "In our tests of HSE06 on 15 magnetic insulators, beside four in which it gave no value or didn't finish, the electronic permittivity was typically 6% from the measured one, and no crystal's mean error was much over 10%, except in two compounds of Eu, whose values were 20 and 51% too high."}, "notes": ["The indices and the reflectance, at normal incidence, hold well below the gap and above the vibrations, and the polarisability is by Clausius and Mossotti's relation.", "Tensors have x along a and y in the plane of a and b, and a Born tensor is that of the atom at its site's listed position, with a row for each direction of the field.", "The structure's stability wasn't tested in HSE06.", "The remaining notes are on the crystal's structure and ground state.", "r²SCAN can choose the wrong magnetic order, or give one to a crystal that really has none."], "caution": "Some of these results are doubtful; see the notes after them.", "structure": {"cell": {"a": 5.951}, "sites": [["Cr", "4a", 0.2578, 0.2578, 0.2578], ["As", "4a", 0.6357, 0.6357, 0.6357], ["S", "4a", 0.8582, 0.8582, 0.8582]], "relaxed_in": "r²SCAN", "starting_structure": "a guess, made by putting other elements into a known structure and scaling its cell"}, "values": {"electronic_permittivity": 12.2, "refractive_index": 3.5, "principal_refractive_indices": [3.499, 3.499, 3.499], "birefringence": 0.0, "reflectance_below_the_gap": 0.309, "electronic_polarisability_Å3_per_formula_unit": 9.93, "electronic_permittivity_tensor": [[12.2, 0, 0], [0, 12.2, 0], [0, 0, 12.2]], "born_charges_e": [{"site": "Cr", "mean": 1.07, "tensor": [[1.07, -0.45, -0.35], [-0.35, 1.07, -0.45], [-0.45, -0.35, 1.07]]}, {"site": "As", "mean": 0.4, "tensor": [[0.4, 0.5, 0.51], [0.51, 0.4, 0.5], [0.5, 0.51, 0.4]]}, {"site": "S", "mean": -1.47, "tensor": [[-1.47, 0.12, 0.46], [0.46, -1.47, 0.12], [0.12, 0.46, -1.47]]}]}, "ground_state": {"method": "r²SCAN", "program": "dft", "energy_above_hull_meV_per_atom": 70, "magnetic_order": "ferromagnetic"}, "notes_on_the_results": {"notes": ["Where the gap without exact exchange is narrow or closed, as it is here, HSE06's electronic permittivity can be far off.", "The remaining notes are on the crystal's structure and ground state.", "Without a U, the gap in r²SCAN of a compound with moments on an open d shell can be several times too narrow."]}, "run_times": {"this_property": ["HSE06 single point (12 atoms, 3×3×3 k-mesh, spin-polarised): 36 s on 16 vCPUs (Intel Xeon).", "HSE06 DFPT permittivity and Born charges with their ground state (12 atoms, 3×3×3 k-mesh, 8×8×8 k-mesh for the field's response in a reduced basis, 2×2×2 k-mesh for the exact exchange in that response, spin-polarised): 16 min on 32 vCPUs (Intel Xeon).", "Together these used 8.9 vCPU-hours."]}}